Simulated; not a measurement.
{"formula": "Ba2Cu2TeSeF2", "space_group": "P4mm", "property": "band gap under pressure", "method": {"name": "r²SCAN, from cells of slightly less and more volume with the shape and atoms relaxed, at 0 K", "program": "dft", "known_error": "In our tests of r²SCAN on nine mostly stiff crystals without moments, the gap's dE/d ln V was on average 1.0 eV from the measured one and its dE/dP 7 meV per GPa, though a soft crystal's error per GPa can be many times that."}, "notes": ["The slopes leave out spin–orbit coupling, which can change them.", "The remaining notes are on the crystal's structure and ground state.", "r²SCAN puts Cu's and Ag's filled d levels too high, so such a compound's gap is typically 0.6 to 1.1 eV too narrow, and can close.", "With spin–orbit coupling a gap in r²SCAN is usually too narrow, so it needn't be nearer the real one than the gap without."], "caution": "Some of these results are doubtful; see the notes after them.", "structure": {"cell": {"a": 4.319, "c": 9.325}, "sites": [["Ba", "1a", 0, 0, 0], ["Ba", "1b", 0.5, 0.5, 0.3269], ["Cu", "2c", 0.5, 0, 0.6851], ["Te", "1a", 0, 0, 0.5212], ["Se", "1b", 0.5, 0.5, 0.8331], ["F", "2c", 0.5, 0, 0.1657]], "relaxed_in": "r²SCAN", "starting_structure": "a calculated one from the Open Quantum Materials Database"}, "values": {"gap_slope_with_pressure_meV_per_GPa": -17.8, "gap_slope_with_log_volume_eV": 0.98, "least_direct_gap_slope_with_log_volume_eV": 0.98, "hydrostatic_bulk_modulus_GPa": 55.0}, "ground_state": {"method": "r²SCAN", "program": "dft", "energy_above_hull_meV_per_atom": 7, "band_gap_eV": 1.48, "band_gap_with_spin_orbit_eV": 1.37, "magnetic_order": "none"}, "notes_on_the_results": {"notes": ["With 2% less and more volume (steps of 0.02 in ln V), and the shape and atoms relaxed, the pressure changes by +1.15 and −1.05 GPa, which is a bulk modulus of 55.0 GPa. Each 1% of volume changes a by 0.25% and c by 0.49%.", "The r²SCAN gap changes by −20 meV when squeezed and by +19 meV when stretched, so dE/d ln V is 0.98 eV and dE/dP is −17.8 meV per GPa.", "The gap stays direct, so the least direct gap has nearly the same slope.", "Its elastic constants didn't settle whether the structure is mechanically stable, and these results are for it with its symmetry kept.", "A slope of under 1 eV in the volume is within the method's error, so even its sign is unsure."]}, "run_times": {"this_property": ["r²SCAN relaxation in a fixed cell, 7 runs (8 atoms, 216 k-points): from 19 s (1 step) to 42 s (4 steps) on 4 vCPUs (AMD EPYC), summing to 3.4 min.", "r²SCAN single point with band energies, 3 runs (8 atoms, 64 k-points, bands at 30 k-points): 15 to 16 s each on 4 vCPUs (AMD EPYC), summing to 47 s.", "Together these used 17 vCPU-minutes."]}}